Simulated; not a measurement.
{"formula": "Sr5Sn2", "space_group": "Ibam", "property": "Mössbauer parameters", "of": {"nucleus": "119Sn"}, "method": {"name": "r²SCAN", "program": "dft", "known_error": "In our tests its isomer shifts missed 27 measured ones by 0.12 mm/s on average, and its splittings were typically a quarter off, and too large for tin(II)."}, "notes": ["The parameters are for atoms at rest. Velocities are for the γ ray of 23.87 keV. The splitting has the sign of eQVzz, for the excited level's tabulated quadrupole moment Q of −132 mb (Stone, IAEA, INDC(NDS)-0833, 2021).", "The hyperfine field rests on the calculated magnetic order, leaves out its orbital and dipolar parts, and isn't given as a value. At Sb in Pd₂MnSb it was 15% too large (Phys. Rev. C 13, OSTI 7362589).", "The isomer shift is against CaSnO₃ or SnO₂, from the density at the nucleus by a straight line that is fitted to the measured shifts of 27 sites. How well it ranks similar crystals hasn't been tested.", "Spin–orbit coupling is left out, which can move the gradients at and beside Sn. In our tests it moved some heavy elements' by next to nothing, and Bi's in Bi₂Se₃ by over half.", "The gradients are those of the magnetic state, whose order, uneven filling of the orbitals or slight distortion can give a site a gradient or an asymmetry that the structure's symmetry forbids."], "caution": "The crystal's structure or ground state is in some doubt; see the notes after the results.", "structure": {"cell": {"a": 8.972, "b": 16.356, "c": 7.4}, "sites": [["Sr", "4a", 0, 0, 0.25], ["Sr", "8g", 0, 0.2267, 0.25], ["Sr", "8j", 0.1515, 0.4182, 0], ["Sn", "8j", 0.2209, 0.6286, 0]], "relaxed_in": "r²SCAN", "starting_structure": "a calculated one from the Alexandria database"}, "values": {"sites": {"Sn": {"isomer_shift_mm_per_s": 1.84, "quadrupole_splitting_mm_per_s": 0.29, "Vzz_1e21_V_per_m2": -3.4, "asymmetry": 0.5, "Vzz_axis": "towards a neighbouring Sr", "contact_hyperfine_field_T": null}}}, "ground_state": {"method": "r²SCAN", "program": "dft", "energy_above_hull_meV_per_atom": 84, "magnetic_order": "antiferromagnetic"}, "notes_on_the_results": {"notes": ["At Sn the calculation gives a contact hyperfine field of size 8.3 T.", "By Löwdin's projections, Sn's valence shell holds 1.34 s and 3.33 p electrons, of which the p orbital along the axis of Vzz holds 1.13 electrons, and the two across it 1.10 each on average. These counts move charge from anions to cations, so they compare only between sites with like neighbours, and to about 0.03 electron. In our tests an imbalance of under 0.2 electron followed the gradient poorly. In a few test crystals an s electron was worth about +3.6 mm/s of shift, and a p electron −0.4.", "The remaining notes are on the crystal's structure and ground state.", "Another structure of this formula, one from Alexandria in space group C2/c, lies 29 meV per atom below the crystal.", "DFT often gives a metal weak moments that the real one lacks, so this one's may not be real."]}, "run_times": {"this_property": ["r²SCAN single point with electric field gradients, 2 runs (28 atoms, spin-polarised): 55 s (48 k-points) and 2.2 min (108 k-points) on 16 vCPUs (Intel Xeon).", "r²SCAN single point (28 atoms, 80 k-points, spin-polarised): 2.2 min on 16 vCPUs (Intel Xeon).", "Together these used 85 vCPU-minutes."]}}